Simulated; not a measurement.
{"formula": "RbTlCu2I4", "space_group": "I222", "property": "orbital make-up of the electronic states", "method": {"name": "r²SCAN+rVV10, with Löwdin's projections of the states", "program": "our DFT code", "known_error": "In our tests on 61 crystals, our DFT code and VASP agreed within 0.05 eV on a centre and 1 point on a share nine times in ten, but another choice of orbitals often changes a share by 10 to 60% of itself, and typically moves a centre by 0.1 eV, or by 0.3 for an early metal's d and 0.7 for a metal's p."}, "notes": ["Our DFT code projects the states on free atoms' orbitals, made orthogonal by Löwdin's method, and our own script averages over energy, so counts and shares are approximate.", "A shell's centre is the mean energy of the middle 80% of its filled states, over all its element's atoms, and its marks are the means around their 10% and 90% points. Its count includes its share of the bonds, so a formally empty shell has one too.", "Energies are from the valence-band top, and states are counted down to −12 eV, or −17 for Rb 4p, Tl 6s, Tl 6p and I 5p. A shell may have gaps between its marks, so its centre is a mean and needn't be a level. Weight in a distant band can pull a mark far out, and the centre too.", "The shares of the highest filled and the lowest empty state are means over any states that are degenerate with them. Those within 0.3 eV can differ, since a flatter band nearby can outweigh that state.", "These states are calculated without spin–orbit coupling, which would split I 5p, Rb 4p and Tl 6p.", "The remaining notes are on the crystal's structure and ground state.", "r²SCAN binds monovalent Cu in halides too weakly against divalent Cu and the metal, by 0.3 to 0.5 eV for each Cu atom in our tests against measurement. So it makes the real CuCl, CuBr and CuI unstable, and halides with less Cu too stable.", "r²SCAN+rVV10 puts Cu's and Ag's filled d levels too high, so such a compound's gap is typically 1 to 2 eV too narrow, and can close.", "With spin–orbit coupling a gap in r²SCAN+rVV10 is usually too narrow, so it needn't be nearer the real one than the gap without."], "caution": "Some of these results are doubtful; see the notes after them.", "structure": {"cell": {"a": 8.316, "b": 8.515, "c": 8.254}, "sites": [["Rb", "2a", 0, 0, 0], ["Tl", "2c", 0, 0, 0.5], ["Cu", "4j", 0, 0.5, 0.1534], ["I", "8k", 0.2029, 0.3052, 0.7797]], "relaxed_in": "r²SCAN+rVV10", "starting_structure": "a calculated one from the Alexandria database"}, "values": {"filled_shells": {"Rb 4p": {"electrons_per_atom": 6.0, "centre_eV": -10.56, "lower_mark_eV": -10.7, "upper_mark_eV": -10.5}, "Tl 6s": {"electrons_per_atom": 2.0, "centre_eV": -4.62, "lower_mark_eV": -5.4, "upper_mark_eV": -1.3}, "Tl 6p": {"electrons_per_atom": 1.0, "centre_eV": null, "lower_mark_eV": null, "upper_mark_eV": -1.0}, "Cu 3d": {"electrons_per_atom": 9.8, "centre_eV": -1.12, "lower_mark_eV": -2.4, "upper_mark_eV": -0.3}, "I 5p": {"electrons_per_atom": 5.4, "centre_eV": -2.17, "lower_mark_eV": -3.7, "upper_mark_eV": -0.6}}, "shares_within_0.3_eV_of_the_valence_band_top_percent": {"Cu 3d": 60, "I 5p": 34, "Tl 6s": 1, "the rest": 5}, "shares_within_0.3_eV_of_the_conduction_band_bottom_percent": {"I 5p": 22, "Tl 6p": 19, "Cu 3d": 6, "the rest": 53}, "shares_of_the_highest_filled_state_percent": {"Cu 3d": 59, "I 5p": 33, "the rest": 8}, "shares_of_the_lowest_empty_state_percent": {"I 5p": 26, "Cu 3d": 8, "Tl 6p": 6, "the rest": 60}}, "ground_state": {"method": "r²SCAN+rVV10", "program": "our DFT code", "energy_above_hull_meV_per_atom": 86, "magnetic_order": "none"}, "notes_on_the_results": {"notes": ["Part of Tl 6p lies far down, among the s bands, which pull its lower mark down to −12.4 eV, and can pull its centre too, which comes out at −3.83 eV, so neither is given as a value.", "The highest energy at which Rb 4p holds most of the states is −10.44 eV, and the next band begins 4.75 eV above that.", "The rest of the states lies in shells that aren't named, such as most elements' outer s, or in no orbital, as between the atoms. At the conduction-band bottom it is so large that the named shells are a poor description. Most metals' empty p shells aren't projected on, so their neighbours' counts and shares take in part of that weight."]}, "run_times": {"this_property": ["Our DFT code, r²SCAN+rVV10 single point with density of states (8 atoms, 5×5×5 k-mesh, 10×10×10 k-mesh for the density of states): 85 s on 16 vCPUs (Intel Xeon)."]}}